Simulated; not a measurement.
{"formula": "Zr5RuCu4", "space_group": "P4/mmm", "property": "optical response and colour of a metal", "method": {"name": "r²SCAN", "program": "dft", "known_error": "In our tests on 21 metals, its reflectance near 633 nm missed the measured one by 4 percentage points in the median, but by 19 to 28 in copper, TiN and AuAl₂, and in an earlier test by 38 in VN."}, "notes": ["The spectrum is that of independent particles, without local fields or spin–orbit coupling. The free electrons' damping isn't calculated, but taken as 0.1 eV. The transitions between bands are smeared by 0.1 eV, and their lifetimes, which would smooth peaks and dips, are left out.", "A reflectance is a flat surface's at normal incidence, and the colour is that of its mirror reflection in daylight. They and ε are means over polarisations. The film is free-standing and has that mean ε, and the sunlight is AM1.5G. The sphere is far smaller than the wavelength, and a value for a range is a mean over photon energy. The dip is the lowest clear local minimum from 390 to 750 nm, and its place is only rough.", "r²SCAN puts the filled d bands of Cu too high, so any transitions from them begin too low, in a true metal by some tenths of an eV. These are the figures of the magnetic order that is given, and can change much with that order. The plasma energy and colour can be far off if the moments are false.", "The lowest plasmon is taken as the first energy at which ε₁ rises through zero with an ε₂ under 2, or under 5 if that zero is sharp. The strongest peak of energy loss can lie far higher. Over 8 eV ε₁ often grazes zero, so the plasmon can be many eV wide, and another zero could have counted. Its energy hasn't been tested against measurement.", "The remaining notes are on the crystal's structure and ground state.", "r²SCAN can give a metal moments that are too large, or that the real one lacks, and can choose the wrong order."], "caution": "The crystal's structure or ground state is in some doubt; see the notes after the results.", "values": {"unscreened_plasma_energy_of_free_electrons_eV": 3.62, "least_unscreened_plasma_energy_over_polarisations_eV": 2.21, "polarisation_of_plasmon_and_onset": "across c", "lowest_plasmon_eV": 13.87, "interband_onset_eV": null, "reflectance_percent": {"450 nm": 43, "550 nm": 50, "633 nm": 53, "650 nm": 54}, "permittivity_at_633_nm": {"ε1": -1.8, "ε2": 17}, "dip_in_reflectance": {"wavelength_nm": 390, "reflectance_percent": 39}, "interband_ε2": {"0.5 eV": 78, "0.75 eV": 65, "1 eV": 35, "1.25 eV": 24, "1.5 eV": 21, "2 eV": 17, "3 eV": 11, "5 eV": 11}, "plasmonic_quality_−ε1/ε2_at_633_nm": 0.1, "colour_CIELAB": {"L*": 76, "a*": -1, "b*": 8, "C*": 8}, "sunlight_absorbed_by_an_opaque_piece_percent": 42, "daylight_through_a_10_nm_film_percent": 29, "width_of_hyperbolic_range_eV": 0.0, "absorption_of_a_small_sphere_in_water_um2_per_um3": {"400 to 700 nm": 18, "700 to 1350 nm": 5.9}, "mean_interband_ε2_from_800_to_2500_nm": 43}, "structure": {"cell": {"a": 3.262, "c": 16.297}, "sites": [["Zr", "1a", 0, 0, 0], ["Zr", "2g", 0, 0, 0.2008], ["Zr", "2g", 0, 0, 0.4002], ["Ru", "1d", 0.5, 0.5, 0.5], ["Cu", "2h", 0.5, 0.5, 0.0984], ["Cu", "2h", 0.5, 0.5, 0.3026]], "relaxed_in": "r²SCAN", "starting_structure": "a calculated one from the Alexandria database"}, "ground_state": {"method": "r²SCAN", "program": "dft", "energy_above_hull_meV_per_atom": 46, "magnetic_order": "ferromagnetic", "kind_of_order_is_decided_in_this_method": false}, "notes_on_the_results": {"notes": ["The free electrons' plasma energy is 3.62 eV (4.2 across c and 2.2 along c). The plasmon is given for light polarised across c, where the crystal conducts best. That polarisation's ε₁ first rises through zero at 2.29 eV, but with an ε₂ of 14 that is too damped to count as a plasmon. The lowest zero that is sharp, or has little loss, is the plasmon at 13.87 eV.", "Up to 8 eV, the mean ε₂ of the transitions between bands has a local peak of 14 at 3.9 eV. For light polarised across c, the ε₂ of the transitions between bands is already over 1 at 0.3 eV, the lowest energy that is looked at, so no onset is given. A clear window, in which it stays under 1 just above the plasmon, is looked for only where the plasmon lies under 5 eV.", "At 633 nm, depending on the polarisation, it reflects 52% across c and 55% along c, a contrast of 3 points.", "The absorption of a small sphere of it in water has no strong, clear peak between 0.5 and 5 eV, but rises to 46 μm² per μm³ by 5 eV. The sphere's plasmon needs ε₁ near −3.5 and a small ε₂.", "From 4.22 eV to 4.73 eV, ε₁ is negative for one polarisation and positive for another, and that is the widest of several such stretches. But to count as hyperbolic it has to be larger in size than ε₂ in both, and no such range is 0.05 eV wide. Within that stretch it comes nearest at 4.37 eV, where ε is 0.84 + 12i across c and −0.89 + 13i along c.", "The remaining notes are on the crystal's structure and ground state.", "The magnetic order is undecided, since the lowest states are too close to rank with confidence."]}, "run_times": {"this_property": ["r²SCAN single point with independent-particle optics (10 atoms, 484 k-points, 242-point k-mesh for the optics, 160 bands, k·p interpolation between the k-points, spin-polarised): 3.0 min on 4 vCPUs (AMD EPYC)."]}}